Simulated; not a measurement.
{"property": "migration barrier of a dopant or an impurity", "host": "GeO2", "host_structure": "rutile", "guest": "Hf", "defect": "interstitial Hf", "charge": 2, "unpaired_electrons": 0, "choice_of_charge": "A rough first look in r²SCAN tried the charges +4, +3 and +2. This one was taken as the lowest of those over part of the gap. It needn't be the stable one at a given Fermi level.", "definition": "The highest point of the lowest path that was found on which the guest can travel without end in at least one direction, counted from the defect's lowest form (a form is a relaxed local minimum), at a fixed charge and spin. As for diffusion in equilibrium, the path needn't pass through that form, though a guest that starts there has to get out of it first. The guest may take a host atom's site while that atom stays beside it (within 3.3 Å for the lowest form, unless the path has a lower one, and about 4.7 Å on the way, or 0.3 Å more in the larger cell). It leaves out the energy to form the defect, and any trapping at others.", "method": "Plane-wave PAW DFT in our DFT code, on the host's r²SCAN lattice, with the supercell fixed and all atoms free. Forms were relaxed from many starts and joined by climbing-image elastic bands, in r²SCAN at 420 eV, in 96 sites with one mean-value k-point. The search then went on from its low forms and hops in 288 sites with one mean-value k-point. In all it took 126 relaxations and 111 bands in r²SCAN. r²SCAN's barrier is from single points on the deciding structures, at 520 eV with 2×2×2 k-points. HSE06's adds to each of those the change from r²SCAN to HSE06 in the 96-site cell, where both relaxed the forms and the bands. HSE06 had no search of its own. The barrier has no spin polarisation. Single points at 420 eV, with the searches' k-points, then tested the lowest form and the highest saddle against r²SCAN's triplet and, if that lay under 2.5 eV above, against a start with opposite spins. Warnings about magnetism can come from those. A charged cell has a uniform background, and no correction, which would nearly cancel in a barrier. There is no zero-point, thermal, spin–orbit or added dispersion term.", "known_errors": "Against measured barriers of interstitials, r²SCAN missed 13 in covalent semiconductors, mostly silicon, by 0.11 eV on average (at worst 0.75 too low); 5 of H, Li and He in TiO₂, SnO₂ and In₂O₃ by 0.42 eV on average (at worst 1.15 too low); and 10 loosely measured ones, most in nitrides, by 0.43 eV on average (at worst 1.15 too low). HSE06 did about as well. None was of a halogen or in HfO₂, ZrO₂ or Al₂O₃, and a measured barrier can include trapping or be along a harder direction. The search can miss a lower form or path. A second one, with other random starts and twice the effort, moved 3 of 97 barriers by over 0.1 eV. VASP, on the same structures, came within 0.02 eV of 18 r²SCAN barriers of closed-shell defects in hosts with a gap, on average, and 0.11 at worst.", "doubts": ["Some of these results are doubtful; see the notes after them."], "migration_barrier_eV": {"r2SCAN": 2.86, "HSE06": 3.35}, "r2SCAN_barrier_is_for_travel": "within the (0 0 1) plane", "directions": {"about": "These are r²SCAN's as relaxed, and those by extent count from form A. Directions and planes are in the conventional cell, and stand for their equivalents, which together may span more dimensions than one path does. All but the lowest had a lighter search, and so are upper bounds.", "r2SCAN_barriers_by_extent_of_travel_eV": {"within the (0 0 1) plane": 2.86, "in all three dimensions": 3.15}, "if_it_never_rests_on_a_host_site": {"r2SCAN_barrier_eV": 1.53, "from_a_form_whose_r2SCAN_energy_is_eV": 1.63, "which_is": "Hf between the sites. Nearest to the guest are 4 O at 1.94 to 2.05 Å and 2 O at 2.31 Å."}}, "path": {"about": "Structures and energies here are r²SCAN's as relaxed, before the final single points, and energies count from form A. A letter stands for all of a form's copies by symmetry, and a hop may be taken either way. Up to five of the lowest forms are listed, with those on the path. Other atoms than those named may lie well off their sites.", "forms": {"A": {"r2SCAN_energy_eV": 0.0, "is": "Hf on a site of Ge, with a displaced Ge atom 3.2 Å from it. Nearest to the guest are 6 O at 2.00 to 2.05 Å."}, "B": {"r2SCAN_energy_eV": 0.21, "is": "Hf 0.3 Å from a site of Ge, with a displaced Ge atom 3.4 Å from it. Nearest to the guest are 6 O at 1.95 to 2.12 Å."}, "C": {"r2SCAN_energy_eV": 0.32, "is": "Hf 0.3 Å from a site of Ge, with a displaced Ge atom 3.0 Å from it. Nearest to the guest are 6 O at 1.93 to 2.22 Å."}, "D": {"r2SCAN_energy_eV": 1.63, "is": "Hf between the sites. Nearest to the guest are 4 O at 1.94 to 2.05 Å and 2 O at 2.31 Å."}, "E": {"r2SCAN_energy_eV": 2.01, "is": "Hf 0.7 Å from a site of Ge, with a displaced Ge atom 2.8 Å from it. Nearest to the guest are 3 O at 1.92 Å and 3 O at 2.27 to 2.29 Å."}, "F": {"r2SCAN_energy_eV": 2.29, "is": "Hf on a site of Ge, with a displaced Ge atom 2.5 Å from it. Nearest to the guest are 6 O at 1.99 to 2.22 Å and 1 Ge at 2.47 Å."}, "G": {"r2SCAN_energy_eV": 2.45, "is": "Hf on a site of Ge, with a displaced Ge atom 2.6 Å from it. Nearest to the guest are 6 O at 2.02 to 2.18 Å."}}, "hops": [{"hop": 1, "between": ["A", "G"], "largest_moves": "Ge by 1.7 Å", "r2SCAN_energies_along_it_eV": [0.0, 0.2, 0.85, 1.28, 2.12, 2.59, 2.45]}, {"hop": 2, "between": ["C", "G"], "largest_moves": "Ge by 1.1 Å and O by 0.9 Å", "r2SCAN_energies_along_it_eV": [0.32, 0.74, 1.32, 1.66, 2.67, 2.45]}, {"hop": 3, "between": ["C", "B"], "largest_moves": "Ge by 2.2 Å, Ge by 1.1 Å and Ge by 1.0 Å", "r2SCAN_energies_along_it_eV": [0.32, 0.89, 2.26, 2.01, 1.76, 0.64, 0.21]}, {"hop": 4, "between": ["B", "E"], "largest_moves": "Ge by 1.8 Å", "r2SCAN_energies_along_it_eV": [0.21, 0.62, 1.44, 1.73, 2.62, 2.01]}, {"hop": 5, "between": ["D", "E"], "largest_moves": "Ge by 1.5 Å and Hf by 1.1 Å", "r2SCAN_energies_along_it_eV": [1.63, 1.85, 2.78, 2.6, 2.5, 2.01]}, {"hop": 6, "between": ["D", "D"], "largest_moves": "Hf by 0.9 Å", "r2SCAN_energies_along_it_eV": [1.63, 1.92, 2.86, 2.0, 1.63], "is_the_highest": true}], "a_sequence_of_hops_that_repeats": [1, 2, 3, 4, 5, 6, 5, 4, 3, 2, 1], "at_the_highest_saddle": "Nearest to the guest are 6 O at 2.00 to 2.13 Å."}, "r2SCAN_as_relaxed_by_sites_in_the_supercell_eV": {"96": 3.06, "288": 2.86, "96, for the larger cell's form and saddle": 2.91}, "structures": {"about": "The cells are the host's r²SCAN ones. The atoms are those within 4.5 Å of the guest, in Å from it, as r²SCAN relaxed them. The saddle needn't lie beside the lowest form.", "space_group": "P4_2/mnm (136)", "conventional_cell_ang": [[4.41, 0.0, 0.0], [0.0, 4.41, 0.0], [0.0, 0.0, 2.87]], "supercell_ang": [[8.821, 8.821, 8.609], [8.821, -8.821, -8.609], [-8.821, 8.821, -8.609]], "lowest_form": ["Hf 0.00 0.00 0.00", "O 0.90 -0.91 1.54", "O -0.90 0.91 1.54", "O 1.02 -1.06 -1.37", "O -1.02 1.06 -1.37", "O 1.45 1.44 -0.09", "O -1.45 -1.44 -0.09", "Ge 0.00 0.00 2.90", "Ge -1.10 0.25 -2.97", "Ge 1.10 -0.25 -2.97", "O 1.35 1.35 2.82", "O -1.35 -1.35 2.82", "O 3.11 -1.41 -0.02", "O -3.11 1.41 -0.02", "O -1.38 3.14 0.00", "O 1.38 -3.14 0.00", "Ge 2.24 2.23 1.39", "Ge -2.24 -2.23 1.39", "Ge 2.24 -2.23 1.43", "Ge -2.24 2.23 1.43", "Ge 2.27 -2.39 -1.42", "Ge -2.27 2.39 -1.42", "O 1.54 1.47 -2.92", "O -1.54 -1.47 -2.92", "Ge 2.33 2.36 -1.46", "Ge -2.34 -2.36 -1.46", "O 3.55 0.85 1.38", "O -3.55 -0.85 1.38", "O 0.86 3.56 1.38", "O -0.86 -3.56 1.38", "O 0.86 3.57 -1.49", "O -0.87 -3.57 -1.49", "O 3.57 0.88 -1.49", "O -3.58 -0.88 -1.49", "O 2.88 -1.21 -2.97", "O -2.88 1.21 -2.97", "Ge 4.42 -0.01 -0.05", "Ge -4.42 0.01 -0.05", "O 3.09 -1.37 2.84", "O -3.10 1.37 2.84", "O -1.37 3.10 2.84", "O 1.37 -3.10 2.84", "O 3.13 3.14 -0.02", "O -3.13 -3.14 -0.02", "Ge 0.01 4.44 -0.04", "Ge -0.02 -4.45 -0.04", "O 0.86 -0.86 4.29", "O -0.86 0.86 4.29", "O 1.38 -3.10 -2.95", "O -1.38 3.10 -2.95"], "highest_saddle": ["Hf 0.00 0.00 0.00", "O 1.78 0.90 0.00", "O -1.78 -0.90 0.00", "O -0.92 1.21 1.49", "O -0.92 1.21 -1.50", "O 0.92 -1.21 1.50", "O 0.92 -1.21 -1.50", "Ge 0.01 2.59 0.00", "Ge -0.02 -2.59 0.00", "Ge 2.51 -0.01 -1.49", "Ge 2.51 -0.01 1.49", "Ge -2.51 0.01 1.49", "Ge -2.51 0.01 -1.49", "O 1.44 0.89 2.85", "O 1.44 0.89 -2.85", "O -1.44 -0.89 2.85", "O -1.44 -0.89 -2.85", "O 3.20 -0.93 0.00", "O -3.20 0.93 0.00", "O 0.85 3.09 1.49", "O 0.85 3.09 -1.49", "O -0.85 -3.10 1.49", "O -0.85 -3.10 -1.49", "Ge 0.00 2.16 2.89", "Ge 0.00 2.16 -2.89", "Ge 0.00 -2.16 2.89", "Ge 0.00 -2.16 -2.89", "O -1.44 3.58 0.00", "O 1.44 -3.58 0.00", "O 3.71 1.36 1.46", "O 3.71 1.36 -1.46", "O -3.71 -1.36 1.46", "O -3.71 -1.36 -1.46", "O 3.15 -0.87 -2.93", "O 3.15 -0.87 2.93", "O -3.15 0.87 -2.93", "O -3.15 0.87 2.93"]}, "notes_on_the_results": {"doubts": ["At the lowest form or the saddle a carrier is only weakly bound, and spreads over much of the supercell."]}, "warnings_in_any_run_including_those_set_aside": {"cutoff_below_recommended": "The cutoff of 420 eV is below the recommended 500 eV.", "changed_orbitals": "An atom's p, d or f electrons moved to other orbitals or atoms between two SCF runs.", "lost_moment": "An atom or the cell lost its initial magnetic moment.", "neb_end_point": "The last end point has a residual force of 0.0966 eV/Å, so the barrier from this end point is underestimated.", "barrier_in_doubt": "The path is highest at an end point, so it has no barrier, to the accuracy of force_tolerance.", "gap_may_close": "The band gap may be spurious or overestimated because this calculation uses exact exchange with too few k-points."}, "run_times": ["a first look at one charge, with several r²SCAN relaxations side by side, in our DFT code (97 atoms): 300 s on 16 vCPUs (AMD EPYC).", "a stretch of the search, which is many r²SCAN relaxations and elastic bands, in our DFT code, 6 runs (97 to 289 atoms): 1,949 to 6,989 s each on 16 vCPUs (AMD EPYC, Intel Xeon).", "r²SCAN single point, in our DFT code, 2 runs (97 atoms): 17 to 22 s each on 16 vCPUs (AMD EPYC).", "r²SCAN single point, at the higher cutoff and on the finer mesh, in our DFT code, 4 runs (289 atoms): 329 to 457 s each on 16 vCPUs (AMD EPYC).", "relaxations in r²SCAN and then in HSE06, in our DFT code (97 atoms): 94 s on 16 vCPUs (AMD EPYC).", "elastic bands in r²SCAN and then in HSE06, with their ends' relaxations, in our DFT code, 3 runs (97 atoms): 550 to 895 s each on 16 vCPUs (AMD EPYC).", "HSE06 single point, in our DFT code (97 atoms): 49 s on 16 vCPUs (AMD EPYC).", "r²SCAN single points that test a closed shell against spin-polarised states, in our DFT code (289 atoms): 631 s on 16 vCPUs (AMD EPYC).", "r²SCAN and HSE06 single points that test a closed shell against spin-polarised states, in our DFT code, 2 runs (97 atoms): 171 to 278 s each on 16 vCPUs (AMD EPYC)."]}